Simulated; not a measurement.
{"formula": "Sr2Au4Ge3Si", "space_group": "P-4m2", "property": "Mössbauer parameters", "of": {"nucleus": "197Au"}, "method": {"name": "r²SCAN", "program": "dft", "known_error": "Those of linear gold(I) were 11 to 38% too small, and those of square-planar gold(III) up to 1.9 mm/s off, most of all where the measured one is near zero."}, "notes": ["Spin–orbit coupling is left out, which can move the gradients at and beside Au. In our tests it moved some heavy elements' by next to nothing, and Bi's in Bi₂Se₃ by over half.", "The line was fitted to shifts from −1.47 to +2.45 mm/s, so one outside that range may be further off."], "caution": "Some of these results are doubtful; see the notes after them.", "values": {"sites": {"Au1": {"isomer_shift_mm_per_s": null, "quadrupole_splitting_mm_per_s": -0.58, "Vzz_1e21_V_per_m2": -5.47, "asymmetry": 0, "Vzz_axis": "along c"}, "Au2": {"isomer_shift_mm_per_s": null, "quadrupole_splitting_mm_per_s": -0.59, "Vzz_1e21_V_per_m2": -5.55, "asymmetry": 0, "Vzz_axis": "along c"}, "Au3": {"isomer_shift_mm_per_s": null, "quadrupole_splitting_mm_per_s": 0.32, "Vzz_1e21_V_per_m2": 2.86, "asymmetry": 0.52, "Vzz_axis": "at right angles to c"}}}, "structure": {"cell": {"a": 4.475, "c": 10.562}, "sites": [["Sr", "2g", 0, 0.5, 0.2484], ["Au", "1a", 0, 0, 0], ["Au", "1b", 0.5, 0.5, 0], ["Au", "2g", 0, 0.5, 0.623], ["Ge", "1c", 0.5, 0.5, 0.5], ["Ge", "2g", 0, 0.5, 0.8666], ["Si", "1d", 0, 0, 0.5]], "relaxed_in": "r²SCAN", "starting_structure": "a calculated one from the Alexandria database"}, "ground_state": {"method": "r²SCAN", "program": "dft", "energy_above_hull_meV_per_atom": 37, "magnetic_order": "none"}, "notes_on_the_results": {"notes": ["The parameters are for atoms at rest. Velocities are for the γ ray of 77.3 keV. The splitting has the sign of eQVzz, for the ground level's tabulated quadrupole moment Q of +547 mb (Stone, IAEA, INDC(NDS)-0833, 2021). A site's number counts its element's sites in the structure's order.", "At Au1 the isomer shift comes out as +2.31 mm/s.", "At Au1, a coarser mesh of k-points changes the quadrupole splitting by 0.03 mm/s.", "At Au2 the isomer shift comes out as +2.31 mm/s.", "At Au3 the isomer shift comes out as +3.93 mm/s.", "At Au3, a coarser mesh of k-points changes the quadrupole splitting by 0.05 mm/s.", "By Löwdin's projections in the DFT code, Au1's d orbitals hold 9.61 electrons, and dxy + dx²−y² − (dxz + dyz)/2 − dz² is +0.02, with z along the axis of Vzz; Au2's d orbitals hold 9.61 electrons, and dxy + dx²−y² − (dxz + dyz)/2 − dz² is +0.02, with z along the axis of Vzz; Au3's d orbitals hold 9.51 electrons, and dxy + dx²−y² − (dxz + dyz)/2 − dz² is 0.00, with z along the axis of Vzz. These counts move charge from anions to cations, so they compare only between sites with like neighbours, and to about 0.03 electron. A positive imbalance makes Vzz more positive, but uneven p orbitals, which aren't counted, often outweigh it.", "The isomer shift is against a source in Pt, from the density at the nucleus by a straight line that is fitted to the measured shifts of 12 sites. It misses those by nearly a fifth of their range, so the shift isn't given as a value."]}, "run_times": {"this_property": ["r²SCAN single point with electric field gradients (10 atoms, 1,960 k-points): 2.1 min on 4 vCPUs (Intel Xeon).", "r²SCAN single point with electric field gradients on a coarser k-mesh as a check (10 atoms, 864 k-points): 61 s on 4 vCPUs (Intel Xeon).", "r²SCAN single point (10 atoms, 432 k-points): 39 s on 4 vCPUs (AMD EPYC).", "Together these used 15 vCPU-minutes."]}}